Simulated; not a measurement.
{"formula": "Li2ThS3", "space_group": "C2/m", "property": "relaxed structure and formation energy", "method": {"name": "r²SCAN", "program": "our DFT code", "known_error": "On compounds other than oxides and halides in our tests, it missed measured formation enthalpies by 0.06 eV per atom and volumes by 1.6% on average. Its competing phases and elements may have used any of our builds. Put on one zero, their energies agreed within 0.13 meV per atom in nine of ten, but about one magnetic run in fifty ended in another state."}, "notes": ["A learned potential took the relaxation's first steps, and DFT finished it. No distortion of lower symmetry was looked for, except any that an order of spins or orbitals brings, so the crystal may be unstable against one.", "The values with spin–orbit coupling rest on a further run, with no atom moved. All the others leave it out. In our tests on ThN and ThTe, the coupling raised the formation energy by 0.01 eV per atom in our DFT code, but by 0.06 and 0.03 in VASP.", "The hull is built from a list of measured and predicted phases of these elements, in the same method. Most of those were relaxed by a learned potential and then loosely by DFT, which in a few left the potential's cell as it was.", "In our tests the cohesive energies of Th to Cm missed by up to 1 eV per atom.", "A label such as Li1 counts that element's sites, in the structure's order.", "The formation energy is relative to bcc Li, fcc Th and orthorhombic S₈.", "Our list of phases has no other structure of this formula, so none was compared.", "Thorium has no stable isotope, so this crystal is radioactive.", "The gap in r²SCAN is typically 20 to 30% too narrow, by our tests."], "structure": {"cell": {"a": 6.934, "b": 11.975, "c": 6.598, "beta": 110.56}, "sites": [["Li", "2a", 0, 0, 0], ["Li", "2d", 0, 0.5, 0.5], ["Li", "4g", 0, 0.3381, 0], ["Th", "4h", 0, 0.167, 0.5], ["S", "4i", 0.2462, 0, 0.756], ["S", "8j", 0.2471, 0.1685, 0.2485]], "relaxed_in": "r²SCAN", "before_relaxation": {"source": "a guess, made by putting other elements into another crystal's structure, and relaxing or resizing it with learned potentials", "space_group": "C2/m", "cell": {"a": 6.899, "b": 11.944, "c": 6.626, "beta": 110.33}, "sites": [["Li", "2a", 0, 0, 0], ["Li", "2d", 0, 0.5, 0.5], ["Li", "4g", 0, 0.3459, 0], ["Th", "4h", 0, 0.1675, 0.5], ["S", "4i", 0.2458, 0, 0.756], ["S", "8j", 0.2474, 0.1682, 0.249]]}}, "values": {"formation_energy_eV_per_atom": -1.874, "energy_above_hull_meV_per_atom": 38, "cohesive_energy_eV_per_atom": 4.87, "band_gap_eV": 2.88, "gap_is_direct": false, "least_direct_gap_eV": 2.96, "density_g_per_cm3": 4.43, "volume_Å3_per_atom": 21.37, "magnetic_order": "none", "formation_energy_with_spin_orbit_eV_per_atom": -1.875, "band_gap_with_spin_orbit_eV": 2.84, "least_direct_gap_with_spin_orbit_eV": 2.95, "dimensions_of_bonding": 3, "is_polar": false, "nearest_neighbours_Å": {"Li–S": 2.73, "Th–S": 2.77}, "neighbours": {"Li1": "6 S (2 at 2.73 and 4 at 2.78 Å) [LiS₆ octahedron, angles 87 to 93°]", "Li2": "6 S (4 at 2.80 and 2 at 2.84 Å) [LiS₆ octahedron]", "Li3": "6 S (2 at 2.73 and 4 at 2.79 Å) [LiS₆ octahedron, angles 86 to 95°]", "Th": "6 S (4 at 2.77 and 2 at 2.78 Å) [ThS₆ octahedron]", "S1": "4 Li (3 at 2.73 and 1 at 2.84 Å) and 2 Th at 2.78 Å", "S2": "2 Th at 2.77 Å and 4 Li (1 at 2.78, 2 at 2.79 and 1 at 2.80 Å)"}, "shortest_distances_of_other_pairs_Å": {"Li–Li": 3.83, "Li–Th": 3.86, "Th–Th": 4.0}, "lowest_mixture_of_other_formulas": [{"formula": "Li2S", "space_group": "Fm-3m", "share_of_atoms": 0.5, "formation_energy_eV_per_atom": -1.511, "structure_is_from": "the Materials Project"}, {"formula": "ThS2", "space_group": "Fm-3m", "share_of_atoms": 0.5, "formation_energy_eV_per_atom": -2.315, "structure_is_from": "Alexandria"}], "energy_above_that_mixture_meV_per_atom": 38}, "notes_on_the_results": {"notes": ["Through their 6 S, Li1 and Li3 each share edges with 8 Li and 4 Th, and corners with 2 Li (Li–S–Li 179 to 180°) and 4 Th. Through its 6 S, Li2 shares edges with 6 Li and 6 Th, and corners with 6 Li (Li–S–Li 179 to 180°). Through its 6 S, Th shares edges with 9 Li and 3 Th, and corners with 6 Li.", "The ThS₂ in the mixture lies 13 meV per atom below a measured form, which is in space group Pnma (COD 7222862).", "The relaxed crystal is itself among the listed phases, one built by analogy with a form of Li₂US₃.", "No moments survive from a start with parallel spins.", "The band gap is indirect, from the zone-boundary point k = (0, 0, 0.5) to the zone-boundary point k = (0, 1, 0). The least direct gap lies at the zone-boundary point k = (0, 1, 0). Here k is in the reciprocal axes of the conventional cell."]}, "run_times": {"relaxation_and_ground_state": ["The learned potential PET-MAD, first guess at the structure, which DFT may not use (12 atoms): 14 s on 4 vCPUs (AMD EPYC).", "Our DFT code, r²SCAN single point, 2 runs (12 atoms): 6 s (3×3×3 k-mesh) and 21 s (36 k-points, spin-polarised) on 4 vCPUs (Intel Xeon).", "Our DFT code, r²SCAN relaxation (12 atoms, 36 k-points, 7 steps): 27 s on 4 vCPUs (Intel Xeon).", "Our DFT code, r²SCAN relaxation (12 atoms, 180 k-points, 2 steps): 9 s on 16 vCPUs (Intel Xeon).", "Our DFT code, r²SCAN single point with band energies (12 atoms, 36 k-points, bands at 97 k-points): 13 s on 16 vCPUs (Intel Xeon).", "Our DFT code, r²SCAN single point with band energies (12 atoms, 36 k-points, bands at 50 k-points): 28 s on 4 vCPUs (Intel Xeon).", "Our DFT code, r²SCAN+SOC single point with band energies (12 atoms, 3×3×3 k-mesh, bands at 8 k-points): 7 s on 16 vCPUs (Intel Xeon).", "Together these used 14 vCPU-minutes."]}}